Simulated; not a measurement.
{"reaction": "[Cu(CH₃S)(H₂O)₄]⁺ + e⁻ ⇌ [Cu(CH₃S)(H₂O)₂] + 2 H₂O", "what": "Reduction of Cu(II) with 1 × methanethiolate, at a net charge of +1, to Cu(I), with no proton", "ligand": {"name": "methanethiolate", "as_a_neutral_molecule": "CH₄S", "SMILES_without_its_movable_protons,_and_with_its_donors_numbered": "C[S-:1]"}, "about": "An equilibrium in water at 25 °C and infinite dilution, of the sort that decides what wet etches, cleans and polishes dissolve and keep in solution. A complex here has one central atom, and is given in its lowest form found, with whatever number of bound waters that has. Ions and ligands are crossed to fill series, so many of these species would really precipitate, polymerise or react further, or form too slowly to be seen, and none of that is considered.", "series": ["Reduction of M(II) with 1 × methanethiolate, at a net charge of +1, to M(I), with no proton", "Reduction of Cu(II) with 1 × L, at a net charge of +1, to Cu(I), with no proton", "Reduction of Cu(II) with n × methanethiolate, at a net charge of +2 − n, to Cu(I), with no proton", "Reduction of Cu(II) with 1 × methanethiolate, at a net charge of q, to Cu(I), with no proton"], "method": {"solvent": "There are two models of the water, both inside a continuum. The fuller one gives each solute 12 explicit outer waters, beyond any that are bound to its centre. The other has no outer waters. The continuum has no hydrogen bonds, and hydrates small or highly charged ions too weakly, so without outer waters a reaction that neutralises charge is often too favourable by many powers of ten.", "structures": "The learned potential OrbMol-v2, with a cheap continuum and corrections from DFT, searched the number of bound waters, the donors, the protons' places, the shape and the conformation. The lowest forms were then relaxed in B3LYP-D4 by PySCF, in C-PCM water with SMD's radii, with def2-SVP on H to F, def2-TZVP on heavier atoms (less the main groups' f functions), and diffuse functions on N, chalcogens and halogens. They were ranked by their free energy in ωB97M-V, the main method, less 8 kJ/mol for each bound water, which is our estimate of its gain from outer waters. The lowest was given outer waters, as were any close second and any likely form with one or two more bound waters, which may last only among outer ones. The lowest of those was then taken, by that method and the potential's vibrations, or by DFT's own where those were in doubt. It's used in every method. The model with no outer waters uses the form from which that cluster was begun, which needn't be its own lowest. Except under its clusters, a species is described below as it is with no outer waters.", "outer_waters": "The learned potential searched about 250 arrangements of the outer waters on that form, and B3LYP-D4 relaxed the whole of the likeliest cluster in which the solute keeps its protons and ligands. Its vibrations are from one-sided differences of DFT's forces, less the potential's estimate of their anharmonic error. A solute X has the chemical potential of X(H₂O)₁₂, less that of (H₂O)₁₂ at a twelfth of the liquid's concentration. One minimum so stands for the liquid's many arrangements. Bound waters may come off as it relaxes, which leaves more than 12 outer ones, and those further ones are subtracted at water's own chemical potential. The solute's conformation isn't searched again among the waters, so it may keep an inner hydrogen bond that they would really open. A free ligand, or an ion with only water's ligands, usually has the mean of two or three independent searches. Any CCSD(T) value with outer waters is ωB97M-V's, plus what CCSD(T) changes in the reaction without them, in which each proton is for this counted as H₃O⁺ less H₂O. There is none if a species has another form among the waters.", "free_energies": "All methods share the terms for nuclear motion: a rigid rotor with B3LYP-D4's unscaled harmonic vibrations, from differences of its forces, with Grimme's free-rotor entropy for modes under about 100 cm⁻¹. Small imaginary wavenumbers, which waters' nearly free turns often give, count as real. The terms include the spin's multiplicity and the symmetry number, which for a complex and its clusters is that of its donors on the nearest ideal polyhedron, halved if it's chiral and its ligand isn't. A linear complex has the whole molecule's, if that is larger. Other forms, conformers and orbital degeneracy aren't counted. Solutes are at 1 mol/L, and water is the pure liquid.", "energies": "Final energies are single points by PySCF, in the def2-TZVPD basis with density fitting, in SMD's continuum of water at 25 °C, with SMD18's radii for Br and I and at least 2 Å for each metal. Elements past Kr have def2's scalar-relativistic core potentials, and there is no other relativity, no spin–orbit coupling and no counterpoise correction. The second continuum is C-PCM, with 1.2 times the van der Waals radii (1.32 Å for H, and at least 2.4 Å for metals) and no surface tensions. The values in a vacuum are on the same structures. There most ions with two or more negative charges don't bind their last electrons, which only the basis holds in. Open shells are unrestricted. Several fillings of the centre's open shell were tried where its levels lie close.", "water": "With outer waters, a water molecule's chemical potential is the step from (H₂O)₁₂ to (H₂O)₁₃, by the means of about 16 searches of each. Without them, it's that of one molecule in the continuum, at 55.34 mol/L.", "protons": "With outer waters, the proton's chemical potential is calculated, as the step from (H₂O)₁₂ to H⁺(H₂O)₁₂. Without them it isn't calculated: its hydration free energy is −1112.5 kJ/mol, which Tissandier and colleagues derived from measurements (as given by Kelly, Cramer and Truhlar, J. Phys. Chem. B 111, 408).", "electrons": "The electron is at the standard hydrogen electrode, with H₂ gas at 1 bar calculated in the same method.", "properties": "Charges, spins and Wiberg's bond orders are of ωB97M-V's orbitals in SMD, in intrinsic atomic orbitals that are built on the free atoms' Hartree–Fock orbitals. The frontier levels are that calculation's too, where the lowest empty one is often a diffuse state, and the dipole is about the centre of mass.", "tests": "Of 464 species that were searched again with twice the starts, 13 came out over 14 kJ/mol lower with outer waters, which is 2.5 powers of ten in a constant, and 13 as much higher. The largest fall was 25 kJ/mol. Of 925 searches of outer waters on ions that had several, 1 ended over 25 kJ/mol above their middle one, or the lower of two. Such a stray is left out, but wouldn't be noticed in a complex with a ligand, which nearly always has only one. In 189 reactions with no outer waters, ωB97M-V/def2-QZVPPD was 2.9 kJ/mol from the main method on average (4.2% of their free energies' mean size). In 189 reactions with no outer waters, ωB97M-V by Psi4 was 0.9 kJ/mol from the main method on average (1.3% of their free energies' mean size).", "runs": "The runs below include those on rival forms, whose warnings needn't apply to the forms that are used."}, "doubts": ["Some of these results are doubtful; see the notes after them."], "results": [{"model": "with 12 outer waters", "equation": "[Cu(CH₃S)(H₂O)₄]⁺ + e⁻ ⇌ [Cu(CH₃S)(H₂O)₂] + 2 H₂O", "known_error": "Against 76 potentials that were measured, or follow from measured constants, ωB97M-V's values with 12 outer waters were 0.20 V off on average (34% of their mean size), with a mean error of +0.12. The other methods' average misses were: PBE0-D3(BJ) 0.19, r²SCAN-D4 0.31, CCSD(T) 0.08 (on 12). Between like-charged cases that differ only in the ion or the ligand, the 104 changes were off by 35% of their measured mean size, and 96% of the 83 of 0.2 V or more had the right sign. Within one oxidation state, the 46 changes were off by 14% of their measured mean size, and 100% of the 35 of 0.2 V or more had the right sign. The check of ωB97M-V, whose marks were 0.3 V, 50% and 85%, was passed. For the 4 with this case's charges, the mean error was +0.19. For the 12 with this ion, the mean error was −0.09, with a standard deviation of 0.09. Too few have this ligand to give an error for those.", "scatter": "Independent searches of one solute's outer waters scatter by about 6 kJ/mol, which here is a standard deviation of about 0.08 in the value.", "standard potential against the hydrogen electrode, in V": {"ωB97M-V": 0.28, "PBE0-D3(BJ)": 0.36, "r²SCAN-D4": 0.1}, "agreement": "The 3 methods agree in sign, and span 0.26, or 93% of ωB97M-V's value. They share the structures and the model of the water, whose errors aren't in that spread."}, {"model": "with no outer waters", "equation": "[Cu(CH₃S)(H₂O)₄]⁺ + e⁻ ⇌ [Cu(CH₃S)(H₂O)₂] + 2 H₂O", "known_error": "Against 76 potentials that were measured, or follow from measured constants, ωB97M-V's values with no outer waters were 0.47 V off on average (83% of their mean size), with a mean error of +0.43. The other methods' average misses were: PBE0-D3(BJ) 0.36, r²SCAN-D4 0.27, LC-ωPBE-D3(BJ) 0.44, CCSD(T) 0.29 (on 12). Between like-charged cases that differ only in the ion or the ligand, the 104 changes were off by 29% of their measured mean size, and 99% of the 83 of 0.2 V or more had the right sign. Within one oxidation state, the 46 changes were off by 18% of their measured mean size, and 100% of the 35 of 0.2 V or more had the right sign. The check of ωB97M-V, whose marks were 0.3 V, 50% and 85%, was missed. For the 4 with this case's charges, the mean error was +0.48. For the 12 with this ion, the mean error was +0.38, with a standard deviation of 0.18. Too few have this ligand to give an error for those.", "standard potential against the hydrogen electrode, in V": {"ωB97M-V": 0.73, "PBE0-D3(BJ)": 0.51, "r²SCAN-D4": 0.27, "LC-ωPBE-D3(BJ)": 0.68}, "agreement": "The 4 methods agree in sign, and span 0.46, or 63% of ωB97M-V's value. They share the structures and the model of the water, whose errors aren't in that spread.", "in_another_continuum": {"ωB97M-V in C-PCM": 0.85}}], "free_energy's_parts_kJ_per_mol, with H₂ as the reductant": {"ωB97M-V energy in a vacuum": 959.2, "ωB97M-V SMD solvation": 165.2, "the protons' cited hydration": -1112.5, "B3LYP-D4 nuclear motion, with spin and symmetry": -82.4, "total with no outer waters": -70.5, "ωB97M-V change to the model with outer waters": 43.4, "total with 12 outer waters": -27.1}, "species": [{"species": "[Cu(CH₃S)(H₂O)₄]⁺", "spin": "doublet", "spins_tried": ["doublet"], "ωB97M-V_⟨S²⟩": 0.754, "coordination_number": 5, "shape": "square pyramidal", "opposite_each_other": ["H₂O and H₂O", "H₂O and thiol S of CH₃S"], "bonds_to_the_centre": [{"donor": "thiol S of CH₃S", "B3LYP-D4_lengths_Å": [2.282], "ωB97M-V_bond_orders": [0.55]}, {"donor": "H₂O", "B3LYP-D4_lengths_Å": [2.069, 2.073, 2.092, 2.28], "ωB97M-V_bond_orders": [0.15, 0.15, 0.12, 0.07]}], "ωB97M-V_charges_e": {"Cu": 1.25, "CH₃S": -0.54, "H₂O, on average": 0.07}, "ωB97M-V_spin_on_the_centre": 0.62, "most_positive_proton": {"on": "O", "ωB97M-V_charge_e": 0.437, "B3LYP-D4_bond_length_Å": 0.972}, "ωB97M-V_levels_eV": {"highest filled": -8.308, "lowest empty": -1.025}, "ωB97M-V_dipole_D": 11.65, "ωB97M-V_SMD_solvation_energy_kJ_per_mol": -332.7, "B3LYP-D4_zero_point_energy_kJ_per_mol": 357.9, "symmetry_number": 1, "searched": {"relaxations by the learned potential": 132, "constitutions ranked by DFT": 7, "forms that DFT began to relax": 7}, "other_forms": [{"form": "[Cu(CH₃S)(H₂O)₅]⁺", "spin": "doublet", "shape": "octahedral", "donors": {"thiol S of CH₃S": 1, "H₂O": 5}, "free_energy_above_it_with_no_outer_waters_kJ_per_mol": {"ωB97M-V": 5.3, "PBE0-D3(BJ)": 7.7, "r²SCAN-D4": 4.9, "LC-ωPBE-D3(BJ)": 10.8}}, {"form": "[Cu(CH₃S)(H₂O)₃]⁺", "spin": "doublet", "shape": "tetrahedral", "donors": {"thiol S of CH₃S": 1, "H₂O": 3}, "free_energy_above_it_with_no_outer_waters_kJ_per_mol": {"ωB97M-V": 8.4, "PBE0-D3(BJ)": 2.3, "r²SCAN-D4": -1.1, "LC-ωPBE-D3(BJ)": -6.5}}], "B3LYP-D4_harmonic_wavenumbers_cm⁻¹": "18 36 63 71 106 114 128 140 157 164 172 178 189 202 214 233 312 338 339 342 432 476 483 503 574 609 618 698 945 957 1322 1419 1436 1570 1575 1586 1592 3028 3122 3134 3720 3730 3751 3762 3799 3806 3825 3839", "B3LYP-D4_atoms_Å": "Cu 0.000 0.000 0.000; C -1.574 2.627 -0.909; S -0.040 1.780 -1.426; H -1.566 2.845 0.169; H -1.631 3.581 -1.455; H -2.464 2.030 -1.154; O 0.362 1.182 1.664; O -2.173 -0.378 0.578; O 0.151 -1.324 -1.583; O 0.584 -1.609 1.203; H 0.214 -2.470 0.948; H -2.373 -1.327 0.620; H -0.219 -0.905 -2.379; H 0.491 2.108 1.398; H 0.366 -1.503 2.144; H -2.819 -0.018 -0.050; H -0.360 -2.142 -1.456; H -0.387 1.194 2.284", "its_clusters_with_outer_waters": [{"hydrogen_bonds_given_to_the_outer_waters": 8, "hydrogen_bonds_taken_from_them": 3, "ωB97M-V_charge_on_them_e": 0.36, "B3LYP-D4_bonds_to_the_centre_Å": {"thiol S of CH₃S": [2.321], "H₂O": [2.045, 2.051, 2.079, 2.318]}, "ωB97M-V_chemical_potential_less_that_with_no_outer_waters_kJ_per_mol": -23.5}], "the_first_cluster's_B3LYP-D4_atoms_Å": "Cu 0.000 0.000 0.000; C -1.906 2.620 -0.191; S -0.432 2.008 -1.081; H -1.673 2.832 0.860; H -2.238 3.549 -0.677; H -2.718 1.885 -0.238; O 0.133 0.851 1.855; O -2.071 -0.932 0.463; O 0.171 -0.982 -1.793; O 1.052 -1.593 0.823; H 0.931 -2.389 0.256; H -2.021 -1.900 0.641; H -0.555 -0.725 -2.411; H 0.518 1.760 1.806; H 0.692 -1.862 1.705; H -2.743 -0.813 -0.252; H 0.095 -1.958 -1.640; H -0.777 0.935 2.240; O -5.392 1.514 -0.281; H -6.303 1.184 -0.280; H -4.868 0.820 -0.748; O 1.312 3.251 1.299; H 0.939 3.124 0.397; H 0.892 4.060 1.631; O -0.082 -2.592 3.104; H 0.473 -3.169 3.649; H -0.595 -2.022 3.739; O 1.322 -5.795 -1.936; H 1.572 -6.446 -1.262; H 0.748 -6.286 -2.545; O -1.595 -1.031 4.709; H -1.078 -0.492 5.327; H -1.960 -0.390 4.047; O -2.420 0.553 2.682; H -3.159 1.199 2.566; H -2.448 -0.030 1.881; O 0.156 -3.522 -0.912; H 0.542 -4.362 -1.255; H -0.567 -3.754 -0.288; O -1.974 0.590 -5.929; H -1.097 0.703 -6.327; H -2.456 1.397 -6.172; O -1.687 -3.577 1.129; H -1.154 -3.361 1.933; H -2.410 -4.151 1.423; O -1.866 0.172 -3.217; H -1.889 0.359 -4.187; H -1.496 0.975 -2.779; O -3.878 -0.443 -1.527; H -4.383 -1.207 -1.844; H -3.239 -0.220 -2.253; O -4.530 2.243 2.225; H -4.248 3.167 2.144; H -4.835 1.990 1.318"}, {"species": "[Cu(CH₃S)(H₂O)₂]", "spin": "singlet", "coordination_number": 3, "shape": "distorted T-shaped", "opposite_each_other": ["H₂O and thiol S of CH₃S"], "bonds_to_the_centre": [{"donor": "thiol S of CH₃S", "B3LYP-D4_lengths_Å": [2.174], "ωB97M-V_bond_orders": [0.45]}, {"donor": "H₂O", "B3LYP-D4_lengths_Å": [2.018, 2.376], "ωB97M-V_bond_orders": [0.14, 0.05]}], "ωB97M-V_charges_e": {"Cu": 0.62, "CH₃S": -0.73, "H₂O, on average": 0.06}, "most_positive_proton": {"on": "O", "ωB97M-V_charge_e": 0.437, "B3LYP-D4_bond_length_Å": 0.971}, "ωB97M-V_levels_eV": {"highest filled": -7.638, "lowest empty": 0.613}, "ωB97M-V_dipole_D": 11.08, "ωB97M-V_SMD_solvation_energy_kJ_per_mol": -105.8, "B3LYP-D4_zero_point_energy_kJ_per_mol": 224.3, "symmetry_number": 1, "searched": {"relaxations by the learned potential": 132, "constitutions ranked by DFT": 7, "forms that DFT began to relax": 6}, "other_forms": [{"form": "[Cu(CH₃S)(H₂O)]", "spin": "singlet", "shape": "linear", "donors": {"thiol S of CH₃S": 1, "H₂O": 1}, "free_energy_above_it_with_no_outer_waters_kJ_per_mol": {"ωB97M-V": -6.8, "PBE0-D3(BJ)": -8.6, "r²SCAN-D4": -3.7, "LC-ωPBE-D3(BJ)": -8.7}}], "B3LYP-D4_harmonic_wavenumbers_cm⁻¹": "20i 39 70 93 99 107 125 145 174 286 300 364 382 401 561 685 942 955 1315 1427 1436 1573 1578 3022 3114 3119 3750 3761 3823 3841", "B3LYP-D4_atoms_Å": "Cu 0.000 0.000 0.000; C 1.204 0.136 -2.905; S -0.398 0.511 -2.075; H 1.454 -0.933 -2.835; H 2.030 0.718 -2.471; H 1.118 0.401 -3.970; O -0.249 -0.358 1.971; O 2.225 -0.770 0.316; H -0.913 0.188 2.421; H 2.729 -0.516 -0.474; H 2.666 -0.305 1.045; H 0.563 -0.266 2.497", "forms_compared_with_outer_waters": {"about": "Each is from its own search, and as DFT left it. Their free energies are by ωB97M-V and the learned potential's vibrations, and are unsure by about 10 kJ/mol. ", "forms": [{"form": "[Cu(CH₃S)(H₂O)₂]", "spin": "singlet", "shape": "trigonal planar", "donors": {"thiol S of CH₃S": 1, "H₂O": 2}, "free_energy_kJ_per_mol": 0}, {"form": "[Cu(CH₃S)(H₂O)₂]", "spin": "singlet", "shape": "T-shaped", "donors": {"thiol S of CH₃S": 1, "H₂O": 2}, "free_energy_kJ_per_mol": 6}, {"form": "[Cu(CH₃S)(H₂O)]", "spin": "singlet", "shape": "linear", "donors": {"thiol S of CH₃S": 1, "H₂O": 1}, "free_energy_kJ_per_mol": 6}]}, "its_clusters_with_outer_waters": [{"hydrogen_bonds_given_to_the_outer_waters": 4, "hydrogen_bonds_taken_from_them": 4, "ωB97M-V_charge_on_them_e": 0.05, "B3LYP-D4_bonds_to_the_centre_Å": {"thiol S of CH₃S": [2.201], "H₂O": [2.062, 2.202]}, "ωB97M-V_chemical_potential_less_that_with_no_outer_waters_kJ_per_mol": -5.3}], "the_first_cluster's_B3LYP-D4_atoms_Å": "Cu 0.000 0.000 0.000; C -0.627 1.714 -2.599; S -1.574 0.781 -1.326; H -1.323 2.082 -3.366; H 0.121 1.069 -3.080; H -0.112 2.574 -2.147; O 2.082 -0.205 -0.687; O 0.313 -0.861 1.847; O 1.052 3.575 0.870; H 2.389 0.726 -0.851; H 2.018 -0.666 -1.559; H 0.013 -0.189 2.507; H 1.293 -0.988 1.969; H 1.414 3.266 1.731; H 0.101 3.335 0.916; O 3.606 4.810 2.687; H 2.961 4.186 3.078; H 4.173 5.082 3.425; O 2.797 2.387 -0.834; H 2.737 2.783 -1.734; H 2.085 2.820 -0.294; O 4.119 1.019 2.823; H 4.821 0.930 3.485; H 4.465 1.659 2.142; O 2.969 -1.214 1.697; H 2.823 -0.921 0.768; H 3.435 -0.456 2.121; O -0.904 -2.374 -2.066; H -1.216 -1.451 -1.918; H -0.801 -2.731 -1.153; O -1.587 2.713 1.200; H -1.707 2.145 0.392; H -2.353 3.306 1.232; O 4.813 2.899 1.004; H 4.445 3.646 1.528; H 4.159 2.752 0.280; O -0.637 -3.246 0.609; H 0.072 -3.897 0.723; H -0.351 -2.471 1.139; O 1.929 2.633 3.385; H 1.086 2.136 3.482; H 2.638 1.962 3.261; O -0.519 1.288 3.313; H -1.116 1.227 4.074; H -1.008 1.802 2.624; O 1.591 -1.630 -2.963; H 0.711 -1.983 -2.674; H 2.152 -2.411 -3.081; O 2.578 3.363 -3.418; H 2.803 4.301 -3.522; H 1.636 3.312 -3.645"}], "notes_on_the_results": {"doubts": ["[Cu(CH₃S)(H₂O)₄]⁺: In a cluster with outer waters: It has an imaginary wavenumber of 116i cm⁻¹, which was counted as real, so it may not be a minimum."]}, "run_times": ["a search by a learned potential (OrbMol-v2, with a cheap continuum), with single points and forces by B3LYP-D4 in C-PCM water in PySCF, 2 runs (15 to 21 atoms): 113 to 328 s each on 8 vCPUs (AMD EPYC).", "relaxation of the likeliest forms by B3LYP-D4 in C-PCM water, in PySCF, 2 runs (15 to 21 atoms): 217 to 999 s each on 8 vCPUs (Intel Xeon).", "a search by a learned potential (OrbMol-v2, with a cheap continuum), with single points by B3LYP-D4 in C-PCM water in PySCF (3 atoms): 18 s on 8 vCPUs (AMD EPYC).", "relaxation of the likeliest forms by B3LYP-D4 in C-PCM water, in PySCF (3 atoms): 17 s on 4 vCPUs (AMD EPYC).", "vibrations by B3LYP-D4 in C-PCM water, in PySCF, 4 runs (2 to 12 atoms): 5 to 256 s each on 4 vCPUs (AMD EPYC).", "def2-TZVPD single points in PySCF, in four functionals in SMD water, and in ωB97M-V also in C-PCM and a vacuum, 8 runs (2 to 21 atoms): 5 to 640 s each on 4 vCPUs (AMD EPYC, Intel Xeon).", "vibrations by B3LYP-D4 in C-PCM water, in PySCF, 3 runs (15 to 21 atoms): 178 to 488 s each on 16 vCPUs (AMD EPYC).", "a search of outer waters by a learned potential (OrbMol-v2, with a cheap continuum), 5 runs (45 to 57 atoms): 355 to 1,180 s each on 32 vCPUs (AMD EPYC, Intel Xeon).", "relaxation with outer waters by B3LYP-D4 in C-PCM water, in PySCF, 5 runs (45 to 57 atoms): 415 to 1,551 s each on 16 vCPUs (AMD EPYC, Intel Xeon).", "def2-TZVPD single points in PySCF, in three functionals in SMD water (57 atoms): 1,341 s on 32 vCPUs (Intel Xeon).", "def2-TZVPD single points in PySCF, in three functionals in SMD water, 4 runs (45 to 54 atoms): 608 to 1,639 s each on 16 vCPUs (AMD EPYC).", "vibrations with outer waters by B3LYP-D4 in C-PCM water, in PySCF, 5 runs (51 to 54 atoms): 1,513 to 1,970 s each on 32 vCPUs (AMD EPYC).", "a search for forms with more bound waters by a learned potential (OrbMol-v2, with a cheap continuum), with single points by B3LYP-D4 in C-PCM water in PySCF (15 atoms): 38 s on 8 vCPUs (AMD EPYC).", "relaxation by B3LYP-D4 in C-PCM water, in PySCF (2 atoms): 17 s on 4 vCPUs (AMD EPYC)."]}